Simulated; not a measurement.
{"material": "amorphous HfAl₂O₅", "defect": "interstitial Ag", "method": "These results are calculated by density functional theory, in the hybrid HSE06 unless a key names another functional. The film is modelled by 6 periodic cells, with no surface, which were chosen from 8 for a low energy and a wide gap. First the learned potential PET-MAD-S 1.6 quenched them from the melt at about 70 K/ps, with springs to keep hot anions from pairing. r²SCAN then aged each by keeping whichever of over 100 local disturbances lowered it, and r²SCAN+rVV10 relaxed it to zero stress. Plain r²SCAN then relaxed its atoms once more. Each site is a random hollow of a cell. The film only relaxes about the defect, and isn't melted or annealed with it, so an impurity that was there during growth may be bonded otherwise. The search can move the defect by a bond or more, and to another place at each charge. Our plane-wave PAW DFT code relaxed each charge at fixed volume and spin, first in r²SCAN (500 eV) from distorted starts and from the neighbouring charges' structures, and then in HSE06 (450 eV) from the best of those, and at some sites also from the bond that two holes make in the cell with nothing added, at the k-point (¼, ¼, ¼), with Γ too for the band edges. Spin–orbit coupling and zero-point motion are left out. Charged cells have Kumagai and Oba's correction, and vertical levels that of Gake et al., both in our own code, with the film's dielectric constants from perturbation theory in r²SCAN, at Γ in one to three of its cells. A carrier that is trapped away from the defect gets a point charge of its own, even in a neutral cell. Where such a neutral has one pair and no spin, the defect's point charge is shifted by the dipole of the ions' moves. With a distant carrier the correction is rough, and can be off by more than the error stated below.", "known_error": "In our tests, mostly on vacancies, H and main-group guests in oxides and nitrides, a site's thermodynamic level in HSE06 moved by 0.05 eV in VASP at the same structures (root mean square), by 0.2 in a cell four times as large, and by 0.2 with 60% more starts, which moved a mean of six sites by 0.1. Most hardly moved, and a few by 1 eV or more. Those starts moved HSE06's vertical levels by 0.4 eV, and formation energies in both HSE06 and r²SCAN by 0.2, apart from two sites in Si₃N₄. Where we compared them, HSE06's gaps of such cells lay from about 1.5 eV under measured ones (SiO₂ and AlN) to about 1 over (Nb₂O₅), so whether a level near an edge is in a real film's gap isn't settled.", "check_against_measurements": "In HSE06, eleven vertical levels in amorphous oxides were 0.9 eV from measured absorption, photoemission and detrapping energies (root mean square), which misses our bar of 0.6, though an absorption also has the attraction that these leave out. The error in a change was 1.2 eV, against 2.1 for predicting none. HSE06's thermodynamic levels in two silicate glasses failed against redox potentials in melts: under 80% of pairs were in order, and changes were worse than predicting none. A melt compensates each charge and these cells don't, and the errors follow the defect's charge, by about 1 eV for each unit.", "definitions": "A level is the Fermi level at which two relaxed charges are equal in energy, whatever barrier lies between them. A vertical level keeps the atoms of its first charge, and has no attraction between electron and hole. Each method's edges are its own highest filled and lowest empty levels of the same cell with nothing added. They can be tail states, and they and the film's own traps can lie on the miscoordinated atoms that a fast quench leaves. U is the level at which a charge gains an electron less that at which it loses one. It is given only at sites where every carrier is on or beside the defect, and the spin on the Ag changes in both steps with no bond between anions made or broken, so its mean needn't be the difference of the mean levels. A carrier counts as spread if under about half of it lies in a sphere of 15 atoms' volume. So small a cell can't hold a shallow, hydrogen-like state. A state with no unpaired electron is spin-restricted. Some vertical levels' final states were also tried with two unpaired electrons, of parallel or opposed spins, and the lowest that is on or beside the defect counts. Each method has its own state of each charge, which is the lowest that it found before any correction, except that one with a spread carrier has to be 0.7 eV lower to count, and one with a carrier trapped elsewhere 0.5 eV. Charges that weren't tried can be lower, as the film itself can trap further carriers. A bond is any contact within 0.45 Å of the covalent radii's sum that no third atom bridges at over 80°. But two cations, or two anions, that have two N or O neighbours in common count as bonded only if they share a filled orbital near the gap. Formation energies have the Fermi level at the method's own valence edge, and exchange atoms with fcc Ag. They leave out what the glass itself gained, where undoing the defect shows a gain. If the Ag held all the change, its formal valence would be the charge. An atom's spin or share is that in its Voronoi cell. Where a state lists contacts between the film's cations, two that have an N or O neighbour in common appear only if they share a filled orbital near the gap. A real bond can be missing from that list.", "charges_tried": ["+3", "+2", "+1", "0", "−1"], "site": "6 of 6", "place_angstrom": [1.11, 9.68, 5.92], "the_host_cells_atoms_by_number_of_bonds_in_r2scan": {"Al": {"4": 12, "5": 16}, "Hf": {"5": 1, "6": 6, "7": 6, "8": 1}, "O": {"2": 1, "3": 59, "4": 10}}, "structure_before_relaxing_made_from_the_r2scan_host": {"lattice_angstrom": [[10.791, 0.1, -0.042], [0.098, 10.955, 0.252], [-0.041, 0.252, 10.757]], "positions_angstrom": {"Al1": [6.26, 1.24, 0.0], "Al2": [2.2, 8.17, 2.0], "Al3": [8.25, 2.68, 8.55], "Al4": [1.73, 4.39, 8.65], "Al5": [5.03, 7.85, 1.93], "Al6": [6.22, 3.87, 6.17], "Al7": [8.32, 8.06, 10.44], "Al8": [5.21, 2.36, 2.54], "Al9": [2.79, 6.66, 9.93], "Al10": [5.79, 10.55, 2.61], "Al11": [7.37, 8.32, 4.0], "Al12": [9.44, 3.88, 0.47], "Al13": [7.8, 1.38, 5.52], "Al14": [8.97, 5.98, 2.09], "Al15": [10.79, 7.15, 8.44], "Al16": [3.87, 10.4, 11.01], "Al17": [1.21, 5.73, 1.28], "Al18": [8.58, 11.52, 2.58], "Al19": [5.78, 8.23, 9.68], "Al20": [8.44, 5.61, 4.8], "Al21": [10.71, 4.69, 6.47], "Al22": [3.26, 4.06, 3.18], "Al23": [4.01, 8.1, 4.74], "Al24": [6.09, 8.08, 6.47], "Al25": [4.8, 5.66, 8.22], "Al26": [1.66, 9.48, 9.8], "Al27": [0.92, 7.46, 5.62], "Al28": [5.47, 5.59, 3.84], "Hf29": [10.23, 8.89, 2.64], "Hf30": [9.37, 9.44, 5.95], "Hf31": [7.17, 10.64, 8.34], "Hf32": [10.33, 0.57, 7.71], "Hf33": [10.05, 2.88, 3.55], "Hf34": [2.32, 0.38, 2.7], "Hf35": [3.43, 1.25, 8.37], "Hf36": [2.83, 5.14, 5.9], "Hf37": [5.97, 4.76, 0.58], "Hf38": [10.67, 1.09, 0.13], "Hf39": [4.91, 0.54, 5.57], "Hf40": [1.71, 1.91, 5.59], "Hf41": [2.41, 3.09, 0.57], "Hf42": [7.77, 5.65, 8.47], "O43": [0.86, 5.72, 5.5], "O44": [2.72, 6.77, 0.94], "O45": [7.21, 1.45, 9.35], "O46": [5.57, 7.2, 4.8], "O47": [9.09, 5.53, 6.43], "O48": [10.81, 8.14, 6.98], "O49": [5.6, 0.9, 3.52], "O50": [2.68, 7.49, 5.71], "O51": [5.9, 4.79, 9.34], "O52": [7.29, 10.73, 6.12], "O53": [8.58, 4.13, 9.64], "O54": [1.34, 9.62, 2.91], "O55": [8.56, 1.6, 7.09], "O56": [5.67, 6.25, 2.12], "O57": [6.11, 2.66, 1.03], "O58": [10.48, 11.08, 5.95], "O59": [9.45, 4.78, 3.56], "O60": [13.15, 9.38, 0.61], "O61": [-0.23, 8.3, 4.61], "O62": [5.24, 0.49, 7.6], "O63": [3.12, 10.33, 9.27], "O64": [6.23, 6.52, 7.42], "O65": [3.43, 2.3, 2.33], "O66": [1.74, 5.21, 10.32], "O67": [4.63, 0.95, 10.21], "O68": [6.18, 8.89, 2.85], "O69": [10.48, 3.11, 5.49], "O70": [4.88, 9.38, 5.66], "O71": [2.99, 0.43, 4.6], "O72": [7.94, 4.74, 1.31], "O73": [0.72, 7.22, 2.28], "O74": [6.04, 8.93, 8.05], "O75": [3.65, 8.19, 3.02], "O76": [0.9, 1.64, 3.52], "O77": [6.84, 4.92, 4.86], "O78": [8.54, 1.55, 3.9], "O79": [2.66, 2.94, 9.29], "O80": [6.27, 2.23, 5.59], "O81": [9.27, 2.2, 1.54], "O82": [0.21, 5.32, 8.19], "O83": [8.55, 9.76, 3.69], "O84": [9.18, 7.19, 9.13], "O85": [7.08, 11.22, 1.61], "O86": [5.12, 3.91, 3.25], "O87": [10.29, 5.37, 1.04], "O88": [3.62, 1.88, 6.47], "O89": [7.38, 3.86, 7.48], "O90": [9.89, 10.69, 1.68], "O91": [5.02, 8.71, 0.38], "O92": [1.57, 3.71, 6.96], "O93": [3.66, 5.63, 4.08], "O94": [1.4, 7.78, 9.37], "O95": [8.26, 6.88, 3.54], "O96": [2.59, 3.49, 4.71], "O97": [9.1, 9.95, 7.92], "O98": [0.3, 10.55, 9.79], "O99": [7.71, 8.2, 5.74], "O100": [4.42, 7.06, 9.39], "O101": [9.05, 7.74, 1.29], "O102": [0.27, 3.23, 10.95], "O103": [1.8, 1.01, 0.75], "O104": [1.81, 4.34, 2.19], "O105": [6.94, 6.92, 10.24], "O106": [2.96, 5.63, 8.12], "O107": [7.37, 9.47, 10.03], "O108": [9.83, 1.94, 9.12], "O109": [1.49, 0.99, 7.46], "O110": [4.17, 10.64, 2.01], "O111": [4.07, 4.28, 0.65], "O112": [4.7, 4.6, 6.67], "Ag113": [1.11, 9.68, 5.92]}}, "gap_in_hse06_ev": 5.51, "gap_in_r2scan_ev": 4.44, "levels": [{"charges": "+3/+2", "above_valence_edge_in_hse06_ev": 0.74, "below_conduction_edge_in_hse06_ev": 4.77, "above_valence_edge_in_r2scan_ev": -0.23, "notes_on_hse06": ["Here a carrier lies mainly on the film's atoms beyond the defect's first neighbours at charge +3, in a trap that the film has anyway or that the defect made."]}, {"charges": "+2/+1", "above_valence_edge_in_hse06_ev": 0.3, "below_conduction_edge_in_hse06_ev": 5.21, "above_valence_edge_in_r2scan_ev": -0.23}, {"charges": "+1/0", "above_valence_edge_in_hse06_ev": 4.37, "below_conduction_edge_in_hse06_ev": 1.14, "above_valence_edge_in_r2scan_ev": 3.46}, {"charges": "0/−1", "above_valence_edge_in_hse06_ev": 3.66, "below_conduction_edge_in_hse06_ev": 1.85, "above_valence_edge_in_r2scan_ev": 2.84}, {"charges": "+3/+1", "above_valence_edge_in_hse06_ev": 0.52, "below_conduction_edge_in_hse06_ev": 4.99, "above_valence_edge_in_r2scan_ev": -0.23, "notes_on_hse06": ["Here a carrier lies mainly on the film's atoms beyond the defect's first neighbours at charge +3, in a trap that the film has anyway or that the defect made."]}, {"charges": "+1/−1", "above_valence_edge_in_hse06_ev": 4.02, "below_conduction_edge_in_hse06_ev": 1.49, "above_valence_edge_in_r2scan_ev": 3.15}], "vertical_levels": [{"from_charge": "+2", "to_charge": "+1", "above_valence_edge_in_hse06_ev": 1.8, "below_conduction_edge_in_hse06_ev": 3.71}, {"from_charge": "0", "to_charge": "+1", "above_valence_edge_in_hse06_ev": 2.61, "below_conduction_edge_in_hse06_ev": 2.9}, {"from_charge": "0", "to_charge": "−1", "above_valence_edge_in_hse06_ev": 5.02, "below_conduction_edge_in_hse06_ev": 0.49}, {"from_charge": "−1", "to_charge": "0", "above_valence_edge_in_hse06_ev": 2.25, "below_conduction_edge_in_hse06_ev": 3.26}], "u_by_charge_in_hse06_ev": {"+1": 4.07, "0": -0.71}, "states_in_hse06": [{"charge": "+3", "unpaired_electrons": 0, "carriers": "some trapped elsewhere in the film", "lowest_of_the_charges_tried_at_fermi_levels": "below 0.52 eV", "formation_energy_in_r2scan_ev": -0.37, "correction_included_in_hse06_ev": 2.0, "bonds_of_the_added_Ag": "O at 2.23, O at 2.33, O at 2.37 Å", "new_bonds_between_anions": ["O57–O111 at 1.46 Å"], "trapped_pairs": [{"what": "two holes, in a new bond", "mainly_on": [{"atom": "O57", "from_the_added_atom_angstrom": 7.1, "bonds": "O at 1.46, Al at 1.87, Al at 1.90 Å"}, {"atom": "O111", "from_the_added_atom_angstrom": 6.6, "bonds": "O at 1.46, Hf at 2.17, Hf at 2.36 Å"}]}], "other_minima": [{"uncorrected_energy_over_this_in_hse06_ev": 0.3, "unpaired_electrons": 2}, {"uncorrected_energy_over_this_in_hse06_ev": 0.36, "unpaired_electrons": 2}], "unpaired_electrons_tried_in_either_method": [0, 2], "starts": {"HSE06": 6, "r²SCAN": 24}, "largest_force_ev_per_angstrom": 0.025, "relaxed_positions_of_atoms_that_moved_over_0.15_angstrom": {"Al1": [6.1, 1.23, -0.05], "Al8": [5.11, 2.3, 2.71], "Al14": [9.14, 6.0, 2.08], "Al23": [4.06, 7.92, 4.67], "Hf37": [6.28, 5.05, 0.47], "Hf42": [7.89, 5.65, 8.3], "O46": [5.72, 7.22, 4.65], "O51": [6.04, 4.88, 9.28], "O55": [8.43, 1.51, 7.15], "O57": [5.69, 2.75, 0.96], "O66": [1.98, 5.16, 10.36], "O85": [6.96, 11.46, 1.66], "O104": [2.04, 4.38, 2.09], "O111": [4.63, 3.66, 0.53], "Ag113": [3.27, 9.03, 7.43]}}, {"charge": "+2", "unpaired_electrons": 1, "carriers": "on or beside the defect", "formation_energy_in_r2scan_ev": -0.6, "correction_included_in_hse06_ev": 1.03, "bonds_of_the_added_Ag": "O at 2.14, O at 2.22, O at 2.25, O at 2.46 Å", "atoms_with_most_spin": [{"atom": "Ag113", "spin": 0.44}, {"atom": "O70", "spin": 0.26, "from_the_added_atom_angstrom": 2.2, "bonds": "Al at 1.91, Al at 1.94, Ag at 2.22, Hf at 2.55 Å"}, {"atom": "O50", "spin": 0.14, "from_the_added_atom_angstrom": 2.1, "bonds": "Al at 1.80, Al at 1.81, Ag at 2.14, Hf at 2.44 Å"}], "other_minima": [{"uncorrected_energy_over_this_in_hse06_ev": -0.44, "unpaired_electrons": 1, "carriers": "some trapped elsewhere in the film"}, {"uncorrected_energy_over_this_in_hse06_ev": 0.11, "unpaired_electrons": 1}], "unpaired_electrons_tried_in_either_method": [1], "starts": {"HSE06": 4, "r²SCAN": 18}, "largest_force_ev_per_angstrom": 0.018, "relaxed_positions_of_atoms_that_moved_over_0.15_angstrom": {"Al9": [3.2, 6.21, 10.29], "Al23": [3.99, 7.72, 4.7], "Al27": [0.87, 7.32, 5.56], "Hf36": [2.87, 5.01, 6.04], "O46": [5.73, 7.24, 4.71], "O50": [2.64, 7.42, 5.87], "O52": [7.02, 10.75, 6.08], "O55": [8.44, 1.47, 7.11], "O57": [5.98, 2.71, 0.97], "O63": [3.14, 10.21, 9.18], "O70": [4.61, 9.07, 5.89], "O93": [3.75, 5.77, 4.24], "O94": [1.47, 7.91, 9.14], "O106": [3.07, 5.47, 8.15], "O111": [4.05, 4.52, 0.34], "Ag113": [3.15, 8.69, 7.51]}}, {"charge": "+1", "unpaired_electrons": 0, "carriers": "on or beside the defect", "lowest_of_the_charges_tried_at_fermi_levels": "above 0.52 eV and below 4.02 eV", "formation_energy_in_r2scan_ev": -0.84, "correction_included_in_hse06_ev": 0.39, "bonds_of_the_added_Ag": "O at 2.33, O at 2.33 Å", "unpaired_electrons_tried_in_either_method": [0, 2], "starts": {"HSE06": 5, "r²SCAN": 15}, "largest_force_ev_per_angstrom": 0.022, "relaxed_positions_of_atoms_that_moved_over_0.15_angstrom": {"Al9": [3.19, 6.23, 10.34], "O111": [4.05, 4.52, 0.35], "Ag113": [3.35, 8.6, 7.71]}}, {"charge": "0", "unpaired_electrons": 1, "carriers": "on or beside the defect", "formation_energy_in_r2scan_ev": 2.62, "bonds_of_the_added_Ag": "none", "atoms_with_most_spin": [{"atom": "Ag113", "spin": 0.38}], "other_minima": [{"uncorrected_energy_over_this_in_hse06_ev": 0.06, "unpaired_electrons": 1}], "unpaired_electrons_tried_in_either_method": [1], "starts": {"HSE06": 3, "r²SCAN": 20}, "largest_force_ev_per_angstrom": 0.041, "relaxed_positions_of_atoms_that_moved_over_0.15_angstrom": {"Al13": [8.01, 1.19, 5.54], "Al18": [8.44, 11.26, 2.72], "Al22": [3.35, 4.15, 3.03], "Hf40": [1.79, 2.05, 5.55], "O48": [10.7, 7.96, 6.95], "O55": [8.4, 1.48, 7.25], "O58": [9.92, 11.23, 5.88], "O79": [2.79, 3.02, 9.29], "O80": [6.42, 2.14, 5.57], "O81": [9.47, 2.42, 1.5], "O102": [0.35, 3.3, 10.73], "O109": [1.43, 1.14, 7.41], "O111": [4.08, 4.33, 1.0], "Ag113": [2.17, 9.76, 6.79]}}, {"charge": "−1", "unpaired_electrons": 0, "carriers": "on or beside the defect", "lowest_of_the_charges_tried_at_fermi_levels": "above 4.02 eV", "formation_energy_in_r2scan_ev": 5.46, "correction_included_in_hse06_ev": -0.17, "bonds_of_the_added_Ag": "O at 2.49, Al at 2.63, Al at 2.69, Al at 2.87, Hf at 3.12 Å", "other_minima": [{"uncorrected_energy_over_this_in_hse06_ev": 0.21, "unpaired_electrons": 0}], "unpaired_electrons_tried_in_either_method": [0], "starts": {"HSE06": 3, "r²SCAN": 14}, "largest_force_ev_per_angstrom": 0.036, "relaxed_positions_of_atoms_that_moved_over_0.15_angstrom": {"Al5": [5.13, 7.94, 1.83], "Al6": [6.43, 3.94, 6.21], "Al8": [5.16, 2.46, 2.43], "Al9": [3.11, 6.14, 10.22], "Al10": [5.64, 10.54, 2.98], "Al15": [10.9, 7.21, 8.35], "Al21": [10.83, 4.83, 6.38], "Al23": [4.04, 8.34, 4.63], "Al24": [6.08, 7.76, 6.51], "Al25": [4.98, 5.59, 8.24], "Al27": [0.96, 7.67, 5.5], "Hf36": [3.02, 5.02, 6.05], "Hf39": [4.91, 0.75, 5.5], "Hf42": [8.0, 5.6, 8.54], "O43": [1.17, 5.92, 5.64], "O46": [5.66, 7.36, 4.62], "O47": [9.22, 5.64, 6.29], "O49": [5.57, 1.2, 3.54], "O50": [2.39, 8.5, 5.12], "O51": [6.12, 4.7, 9.32], "O57": [5.98, 2.73, 0.89], "O61": [-0.42, 8.22, 4.57], "O62": [5.16, 0.39, 7.52], "O64": [6.49, 6.32, 7.43], "O66": [1.59, 5.13, 10.35], "O68": [6.32, 8.94, 2.62], "O70": [5.04, 9.88, 4.7], "O71": [2.95, 0.62, 4.61], "O75": [3.73, 8.15, 2.87], "O79": [2.48, 2.83, 9.34], "O80": [6.38, 2.28, 5.68], "O85": [6.92, 11.31, 1.77], "O86": [5.08, 4.07, 3.03], "O89": [7.67, 3.86, 7.45], "O90": [9.74, 10.68, 1.68], "O93": [3.73, 5.67, 4.24], "O94": [1.5, 7.77, 9.23], "O100": [4.64, 6.86, 9.58], "O102": [0.22, 3.16, 11.13], "O105": [7.09, 6.89, 10.2], "O106": [3.12, 5.37, 8.35], "O111": [3.97, 4.44, 0.32], "O112": [4.86, 4.49, 6.76], "Ag113": [3.55, 7.87, 7.23]}}]}